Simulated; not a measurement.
{"formula": "ScNi", "space_group": "Pm-3m", "property": "relaxed structure and ground state", "method": {"name": "PBE", "program": "dft", "in_general": "The crystal is relaxed with density functional theory in a plane-wave PAW code, using PBE, a GGA functional, with spin. DFT starts from a learned potential's guess (PET-MAD or PET-OMat) where that lies near the starting structure, and from the starting structure too where the guess goes far. A few collinear magnetic orders are tried wherever a moment survives, and the relaxation keeps the starting symmetry unless such an order lowers it. All this is at 0 K, for perfectly ordered crystals, without zero-point energy, spin–orbit coupling, a Hubbard U or long-range dispersion forces."}, "values": {"volume_Å3_per_atom": 15.91, "density_g_per_cm3": 5.41, "formation_energy_eV_per_atom": -0.509, "band_gap_eV": 0.0, "magnetic_order": "none"}, "structure": {"cell": {"a": 3.169}, "sites": [["Sc", "1a", 0, 0, 0], ["Ni", "1b", 0.5, 0.5, 0.5]], "relaxed_in": "PBE", "starting_structure": "a measured one from the Crystallography Open Database", "before_relaxation": {"space_group": "Pm-3m", "cell": {"a": 3.171}, "sites": [["Sc", "1a", 0, 0, 0], ["Ni", "1b", 0.5, 0.5, 0.5]]}}, "measured": ["Measured at an unlisted temperature: a = 3.171 Å (Transactions of the Metallurgical Society of AIME 224, 1082, 1962; COD 1523178). The relaxed volume is 0.2% smaller."], "notes_on_the_results": {"notes": ["Relaxed ScNi: space group Pm-3m, 2 atoms in the primitive cell, 15.91 Å³ per atom, 5.41 g/cm³", "Neighbours: Sc has 8 Ni at 2.74 Å and 6 Sc at 3.17 Å. Ni has 8 Sc at 2.74 Å and 6 Ni at 3.17 Å.", "Formation energy: −0.509 eV per atom, from hcp Sc (space group P6_3/mmc) and ferromagnetic fcc Ni (space group Fm-3m).", "Magnetism: no moments. No lower state came from starting with parallel or opposed spins.", "Band gap (PBE): none, so it is a metal. The density of states at the Fermi level, averaged over about 0.1 eV, is 0.70 per eV per atom."]}, "run_times": {"this_calculation": ["PBE single point, 9 runs: from 1 s (2 atoms, 13×13×13 k-mesh, light settings) to 19 s (4 atoms, 1,024 k-points, spin-polarised, light settings) on 4 vCPUs (Intel Xeon), summing to 40 s.", "PBE relaxation, 2 runs (2 atoms, 4 steps): 5 s (2,916 k-points) and 12 s (6,912 k-points) on 4 vCPUs (Intel Xeon).", "PBE single point with band energies (2 atoms, 1,372 k-points, bands at 231 k-points): 2 s on 4 vCPUs (Intel Xeon).", "Together these used 3.9 vCPU-minutes."]}}